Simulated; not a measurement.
{"formula": "KSr2OsO5", "space_group": "Immm", "property": "refractive index and optical absorption", "method": {"name": "r²SCAN by independent particles, moved to HSE06's gap, without excitons, local fields, phonons or spin–orbit coupling", "program": "dft", "known_error": "We have no test on magnets, and in our tests on 54 other crystals with direct gaps over 1.2 eV, it missed the refractive index measured below the gap by 3% on average."}, "notes": ["In a magnet one shift for all transitions is crude, and those within an ion's own shell, which colour many such crystals, are missing. If p, d or f levels of Os form a band edge, spin–orbit coupling mixes them, which can brighten a weak or forbidden transition, though not one that parity forbids.", "Spin–orbit coupling, which is left out, may change the gap and this spectrum.", "The onsets share the error of HSE06's gap. In our one test on a magnet of a 4d or 5d metal HSE06's gap was about 2 eV wider than the measured one, and in 44 magnetic insulators of 3d metals it missed by 0.7 eV on average.", "The remaining notes are on the crystal's structure and ground state.", "With spin–orbit coupling a gap in r²SCAN is usually too narrow, so it needn't be nearer the real one than the gap without.", "The magnetic orders were compared without spin–orbit coupling, which is strong on Os, and can change which is lowest.", "r²SCAN can choose the wrong magnetic order, or give one to a crystal that really has none."], "caution": "Some of these results are doubtful; see the notes after them.", "structure": {"cell": {"a": 3.871, "b": 6.14, "c": 11.485}, "sites": [["K", "2a", 0, 0, 0], ["Sr", "4j", 0.5, 0, 0.2779], ["Os", "2c", 0.5, 0.5, 0], ["O", "2d", 0.5, 0, 0.5], ["O", "8l", 0, 0.2184, 0.3724]], "relaxed_in": "r²SCAN", "starting_structure": "a calculated one from the Alexandria database"}, "values": {"refractive_index_at_long_wavelengths": 2.15, "electronic_permittivity": 4.64, "refractive_index_at_589_nm": 2.37, "refractive_index_at_589_nm_by_polarisation": {"along a": 2.78, "along b": 2.1, "along c": 2.16}, "birefringence_at_long_wavelengths": 0.359, "birefringence_at_589_nm": 0.677, "abbe_number": null, "onset_of_direct_absorption_at_1_per_μm_eV": 2.67, "onset_above_band_gap_eV": 0.08, "onset_of_direct_absorption_at_10_per_μm_eV": 2.77, "direct_absorption_at_589_nm_per_μm": 0, "efficiency_of_an_ideal_solar_cell_0.5_μm_thick_by_direct_absorption_percent": 8.4}, "ground_state": {"method": "r²SCAN", "program": "dft", "energy_above_hull_meV_per_atom": 0, "magnetic_order": "antiferromagnetic"}, "notes_on_the_results": {"notes": ["Every transition is moved up by 1.28 eV, which makes the least direct gap 2.64 eV, as in HSE06. The band gap in HSE06 is 2.60 eV, and without phonons nothing is absorbed between the two.", "The transition across r²SCAN's least direct gap is weak: its Kane energy 2|p|²/m is 0.03 eV, as a mean over polarisations (0.05 along a, 0.04 along b and 0.01 along c). The first transition at that point whose mean Kane energy is 1 eV or more lies 2.93 eV higher.", "The polarisations' onsets lie close together: their spread, from where one reaches 1 per μm to where all do, is 0.06 eV.", "Up to 10 eV, the mean ε₂, smoothed by 0.1 eV, has 5 peaks, of which the lowest in energy and the most prominent are 8.3 at 3.0 eV, 5.7 at 5.0 eV, 2.8 at 6.0 eV and 5.3 at 9.0 eV.", "The mean index rises by 0.3763 from 656 to 486 nm, for an Abbe number of 3.6, which doesn't count, since the crystal absorbs at or near those wavelengths.", "Sunlight (AM1.5G) offers 5.1 mA/cm² above the band gap of 2.60 eV, of which a film 500 nm thick on a mirror, with no reflection at its front, absorbs 4.0. With only the radiative loss of a perfect absorber with that gap, a film's efficiency would be 8.4%.", "The order of its spins splits polarisations that the given structure makes alike, so the spread of the onsets is unsure, and the birefringence may owe something to that order.", "The remaining notes are on the crystal's structure and ground state.", "Without a U, the gap in r²SCAN of a compound with moments on an open d shell can be several times too narrow."]}, "run_times": {"this_property": ["HSE06 single point with band energies (18 atoms, 3×3×3 k-mesh, bands at 8 k-points, spin-polarised): 52 s on 16 vCPUs (Intel Xeon).", "r²SCAN single point with independent-particle optics (18 atoms, 150 k-points, 75-point k-mesh for the optics, 163 bands, k·p interpolation between the k-points, spin-polarised): 74 s on 16 vCPUs (Intel Xeon).", "r²SCAN single point with independent-particle optics (18 atoms, 150 k-points, 1 k-point for the optics, 54 empty bands, spin-polarised): 26 s on 16 vCPUs (Intel Xeon).", "Together these used 41 vCPU-minutes."]}}